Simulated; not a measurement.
{"formula": "TiNi", "space_group": "Pm-3m", "property": "a first look at the mean thermal expansion and, from orthorhombic up, each axis's", "method": {"name": "quasi-harmonic phonons in a learned potential, starting from the crystal as relaxed in r²SCAN", "program": "the learned potential PET-MAD", "settings": {"potential": "PET-MAD"}, "in_general": "The potential, not DFT, relaxes the crystal, whose phonons are calculated with it pulled and pushed. Grüneisen's relation gives the expansion, at the volume of 0 K. A potential's phonons can change erratically with strain. Which axis expands most is often wrong. The potential gives the forces and stresses. Our own scripts relax the crystal and take its compliance and force constants by finite differences, phonopy interpolates those, and the scripts sum over the modes."}, "caution": "Some of these results are doubtful; see the notes after them.", "values": {"mean_linear_thermal_expansion_at_300_K_by_a_learned_potential_in_10⁻⁶/K": null, "mean_linear_thermal_expansion_from_300_to_1000_K_by_a_learned_potential_in_10⁻⁶/K": null, "mean_Grüneisen_parameter_at_300_K_by_a_learned_potential": null, "thermal_pressure_coefficient_at_300_K_by_a_learned_potential_in_MPa/K": null, "Reuss_bulk_modulus_at_300_K_by_a_learned_potential_in_GPa": null, "heat_capacity_at_constant_pressure_at_300_K_by_a_learned_potential_in_J/(K·mol_of_atoms)": null, "thermal_expansion_along_a_at_300_K_by_a_learned_potential_in_10⁻⁶/K": null, "thermal_expansion_along_b_at_300_K_by_a_learned_potential_in_10⁻⁶/K": null, "thermal_expansion_along_c_at_300_K_by_a_learned_potential_in_10⁻⁶/K": null}, "structure": {"cell": {"a": 2.988}, "sites": [["Ti", "1a", 0, 0, 0], ["Ni", "1b", 0.5, 0.5, 0.5]], "relaxed_in": "r²SCAN", "starting_structure": "a calculated one from the Materials Project"}, "notes_on_the_results": {"notes": ["Thermal expansion, quasi-harmonic to first order, in the learned potential PET-MAD, which learned r²SCAN: not settled, since on a structure that the potential relaxed and DFT didn't, the crystal's phonons, averaged over its pulls and pushes, have an imaginary mode of 100i cm⁻¹ at q = (0.47, 0.47, 0.03), which has 90% of its kinetic energy on Ni. It may be unstable, or turn so under a slight strain, but a potential can also invent such a mode. Here q is in the reciprocal axes of the conventional cell."]}, "run_times": {"this_calculation": ["The learned potential PET-MAD, relaxation (2 atoms): 10 s on 4 vCPUs (AMD EPYC).", "The learned potential PET-MAD, relaxation, and quasi-harmonic phonons in supercells (2-atom unit cell): 34 s on 4 vCPUs (AMD EPYC).", "Together these used 2.9 vCPU-minutes."]}}